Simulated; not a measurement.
{"formula": "SrRh4Zn8", "space_group": "I4/mmm", "property": "plasma frequency and Fermi velocity", "method": {"name": "r²SCAN", "program": "The DFT code and BoltzTraP2 26.3.1", "known_error": "In our tests on 28 metals, its plasma frequencies missed the measured ones by 13% in the median and were mostly too high, most of all in the magnets Fe and FeSn, at 1.7 and 2.6 times the measured."}, "notes": ["BoltzTraP2 interpolated the bands from 714 irreducible k-points. The sums over the Fermi surface are at 300 K, without spin–orbit coupling. The plasma frequency is Drude's, unscreened. All electrons are taken to have one mean free path λ, which isn't calculated. Correlations that make electrons heavier are left out."], "structure": {"cell": {"a": 8.552, "c": 5.598}, "sites": [["Sr", "2a", 0, 0, 0], ["Rh", "8f", 0.25, 0.25, 0.25], ["Zn", "8i", 0.3381, 0, 0], ["Zn", "8j", 0.268, 0.5, 0]], "relaxed_in": "r²SCAN", "starting_structure": "a calculated one from the Alexandria database"}, "values": {"plasma_frequency_eV": 5.04, "rms_fermi_velocity_1e5_m_per_s": 6.79, "resistivity_times_mean_free_path_1e-16_ohm_m2": 14.1, "lowest_plasma_frequency_eV": 3.53, "highest_plasma_frequency_eV": 5.64, "resistivity_times_mean_free_path_along_best_axis_1e-16_ohm_m2": 11.5, "resistivity_times_mean_free_path_along_worst_axis_1e-16_ohm_m2": 25.7}, "ground_state": {"method": "r²SCAN", "program": "dft", "energy_above_hull_meV_per_atom": 31, "magnetic_order": "none"}, "notes_on_the_results": {"notes": ["The plasma frequency is 5.64 eV in the ab plane and 3.53 along c, with a root mean square of 5.04. On their own k-mesh, these sums have 0.33 states per eV and atom at the Fermi level.", "The resistivity times λ is 11.5 × 10⁻¹⁶ Ω m² in the ab plane and 25.7 along c, with a harmonic mean of 14.1."]}, "run_times": {"this_property": ["r²SCAN single point with band energies (13 atoms, 256 k-points, bands at 46 k-points): 21 s on 4 vCPUs (AMD EPYC).", "r²SCAN single point with band energies, 6 runs (13 atoms, 256 k-points): from 14 s (bands at 120 k-points) to 20 s (bands at 320 k-points) on 16 vCPUs (AMD EPYC), summing to 1.8 min.", "BoltzTraP2, band interpolation and Boltzmann transport, 4 runs (13 atoms, 6 bands): from 9 s (46 irreducible k-points) to 15 s (714 irreducible k-points) on 4 vCPUs (AMD EPYC), summing to 44 s.", "Together these used 32 vCPU-minutes."]}}